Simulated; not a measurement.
{"material": "amorphous Sb₁₄Ge₁₃Te₇₃", "family": "selector and phase-change alloys", "design": {"base": "Te", "second": "Ge", "second_percent": 13, "third": "Sb", "third_percent": 14, "fourth": null, "fourth_percent": 0}, "nominal_atomic_percent": {"Ge": 13.0, "Sb": 14.0, "Te": 73.0}, "method": "One cell of this glass, which learned potentials quenched from the melt and DFT then relaxed. One cell's values scatter about the glass's. The melts were cooled under a load, which was chosen to bring six trial glasses near their measured densities. So fast a quench leaves more disorder than a real glass has, and the composition may really crystallise or unmix. VASP then calculated the cells in r²SCAN+rVV10 at one k-point, without spin. A cell counts as relaxed if no force is over 0.15 eV/Å. A learned potential proposes how the ions follow a strain or a field, and directions in which it slides are pinned. That can leave one cell's modulus a fifth too high. The moduli are Voigt's averages, an upper bound. Neighbours are counted within 0.4 Å of the sum of their covalent radii but not across four-membered rings, and their means are over the atoms. The mean bond length averages each kind of bond's median. The formation energy is from the elements' crystals and molecules, whose runs had their own cutoff and k-meshes, with no correction. The electrons' responses are plain r²SCAN's. The spectrum is of independent electrons on a finer mesh, with the empty bands raised by HSE06's shift. Tauc's line is fitted where α is 100,000 to 400,000 per cm. The index is at 1550 nm, from that spectrum alone. The index leaves out the defects' absorption, below the Tauc gap or under 0.25 eV in r²SCAN. A nearly gapless cell's index can be a fifth from the others'.", "check_against_measurements": {"summary": "Against measurements on chalcogenide films and glasses, this method's mean error, and its root-mean-square error in a change, were: density 3% low and 4% (32 cases, and 1 with no value); Young's modulus 14% low and 20% (32 cases); index 7% high and 11% (18 cases); dielectric constant κ 4% high and 24% (8 cases, and 2 with no value); Tauc gap 22% low and 29% (27 cases). Over amorphous materials of all sorts, they were 1% high and 2% for 50 bond lengths, and 1% high and 13% for 53 coordination numbers. Between like materials the Tauc gap did no better than predicting no change. There were too few cases to judge dielectric constant κ. No formation energy or thermal conductivity was compared.", "properties": {"density": {"bar": "met", "least_change_taken_as_resolved": "10%"}, "Young's modulus": {"bar": "missed, with an error in a change of 20%, against a bar of 13% and 44% for predicting no change", "least_change_taken_as_resolved": "22%"}, "refractive index": {"bar": "missed, with an error in a change of 11%, against a bar of 3.5% and 22% for predicting no change", "least_change_taken_as_resolved": "13%"}, "mean bond length": {"bar": "missed, with an error in a change of 2.7% among films, against a bar of 2% and 22% for predicting no change", "least_change_taken_as_resolved": "4%"}, "mean coordination number": {"bar": "missed, with an error in a change of 13% (15% among films), against a bar of 10% and 69% for predicting no change", "least_change_taken_as_resolved": "17%"}}, "failed": {"Tauc gap, between like materials": "an error in a change of 29%, against a bar of 9% and 24% for predicting no change"}}, "atoms_in_the_cell": {"Ge": 13, "Sb": 14, "Te": 73}, "density_g_per_cm3": 5.766, "youngs_modulus_gpa": 23.658, "mean_coordination": 2.76, "mean_bond_length_angstrom": 2.841, "formation_energy_ev_per_atom": 0.043, "bulk_modulus_gpa": 17.655, "shear_modulus_gpa": 9.265, "failures": [], "structure_from_the_learned_potential": {"cubic_cell_side_angstrom": 15.041, "positions_angstrom": {"Ge": [[1.458, 5.15, 10.451], [10.859, 0.308, 10.334], [5.485, 14.743, 7.675], [3.76, 3.6, 3.969], [13.01, 4.488, 0.036], [12.606, 2.528, 7.567], [0.539, 13.695, 2.625], [9.711, 1.75, 13.852], [2.802, 10.36, 3.386], [8.889, 3.231, 2.273], [10.986, 4.282, 3.998], [13.485, 10.185, 5.426], [11.073, 13.157, 13.433]], "Sb": [[14.284, 7.887, 8.361], [8.395, 2.799, 6.622], [0.67, 9.236, 11.588], [1.522, 12.746, 13.542], [1.415, 5.841, 0.817], [4.83, 2.697, 10.352], [5.945, 8.556, 11.719], [8.295, 14.603, 10.755], [2.214, 1.991, 0.832], [4.783, 7.526, 4.973], [9.662, 11.569, 2.121], [7.531, 8.019, 1.703], [8.206, 5.283, 13.787], [9.275, 9.801, 6.103]], "Te": [[3.358, 8.106, 2.257], [3.875, 4.417, 1.368], [7.831, 13.727, 1.747], [6.781, 10.123, 3.8], [13.959, 4.882, 10.993], [8.649, 5.613, 10.146], [5.224, 5.522, 10.954], [10.18, 12.309, 5.233], [11.011, 8.321, 14.665], [0.077, 14.838, 0.312], [4.135, 14.894, 1.524], [0.038, 4.958, 3.111], [2.424, 10.05, 5.989], [2.821, 5.547, 5.556], [2.301, 13.303, 9.347], [10.808, 2.782, 9.477], [7.779, 2.337, 11.339], [6.532, 5.797, 3.506], [6.465, 7.32, 7.443], [3.457, 2.004, 13.101], [0.713, 11.134, 2.078], [10.364, 8.179, 3.985], [13.07, 7.474, 11.044], [14.139, 0.562, 8.152], [8.613, 8.27, 10.955], [4.714, 14.515, 10.183], [12.467, 9.809, 3.041], [0.536, 14.2, 11.287], [12.56, 6.003, 5.562], [6.762, 11.228, 12.189], [14.395, 10.756, 13.619], [11.591, 11.166, 11.819], [8.588, 13.941, 13.572], [11.17, 1.964, 5.414], [8.66, 5.713, 5.749], [10.533, 1.223, 1.54], [11.931, 13.806, 8.543], [10.496, 5.98, 7.982], [4.148, 1.51, 6.425], [4.865, 11.947, 2.89], [8.101, 14.932, 7.615], [14.348, 4.386, 6.977], [0.296, 3.701, 14.127], [6.712, 11.399, 8.305], [13.404, 6.885, 0.934], [1.981, 2.936, 9.296], [12.253, 0.308, 12.599], [11.83, 9.84, 7.441], [7.163, 2.148, 4.069], [5.522, 11.317, 14.823], [11.951, 12.744, 0.792], [3.078, 10.96, 11.679], [11.236, 4.119, 13.25], [9.741, 11.865, 9.844], [5.992, 7.05, 14.499], [4.495, 14.541, 13.693], [14.723, 10.571, 9.286], [8.781, 10.072, 14.778], [2.53, 14.521, 4.159], [12.817, 2.936, 2.179], [1.268, 2.428, 3.734], [4.96, 9.281, 8.825], [1.977, 7.276, 9.059], [8.184, 14.29, 4.519], [14.513, 12.56, 5.954], [5.607, 3.597, 7.562], [0.338, 8.308, 5.364], [4.89, 12.533, 6.482], [3.323, 9.709, 14.253], [7.316, 2.918, 0.055], [9.759, 6.125, 1.001], [13.364, 14.017, 3.966], [2.96, 5.507, 12.576]]}}, "structure_relaxed_by_dft": {"cubic_cell_side_angstrom": 15.104, "positions_angstrom": {"Ge": [[1.579, 5.262, 10.619], [11.216, 0.272, 10.355], [5.51, 14.668, 7.57], [3.714, 3.47, 4.016], [12.997, 4.515, 15.069], [12.692, 2.577, 7.498], [0.349, 13.806, 2.664], [9.458, 1.864, 13.703], [2.715, 10.46, 3.446], [8.668, 3.394, 2.162], [10.99, 4.438, 3.939], [13.509, 10.191, 5.401], [11.338, 13.263, 13.53]], "Sb": [[14.271, 7.958, 8.438], [8.285, 2.93, 6.554], [0.78, 9.241, 11.623], [1.511, 12.832, 13.64], [1.533, 5.933, 0.767], [4.942, 2.513, 10.597], [6.007, 8.501, 11.884], [8.713, 14.364, 10.634], [2.102, 1.981, 0.786], [4.808, 7.609, 5.051], [9.659, 11.621, 1.963], [7.663, 8.123, 1.713], [7.921, 5.304, 13.702], [9.152, 9.807, 5.981]], "Te": [[3.267, 8.205, 2.266], [3.824, 4.359, 1.374], [7.689, 13.633, 1.648], [6.675, 10.154, 3.95], [14.139, 4.93, 11.273], [8.697, 5.458, 10.091], [5.45, 5.396, 11.186], [10.096, 12.328, 4.963], [11.2, 8.041, 14.638], [15.034, 14.91, 0.321], [3.956, 14.891, 1.639], [0.035, 5.101, 3.004], [2.468, 10.129, 6.072], [2.93, 5.5, 5.588], [2.313, 13.444, 9.471], [11.01, 2.739, 9.5], [7.848, 2.167, 11.262], [6.526, 5.965, 3.38], [6.641, 7.416, 7.403], [3.477, 1.869, 13.204], [0.601, 11.252, 2.166], [10.457, 8.166, 3.949], [13.152, 7.514, 11.125], [14.312, 0.634, 8.041], [8.761, 7.837, 11.545], [4.857, 14.46, 10.151], [12.467, 9.907, 3.006], [0.553, 14.373, 11.385], [12.61, 6.068, 5.485], [6.927, 11.129, 12.638], [14.442, 10.788, 13.733], [12.126, 11.311, 11.911], [8.832, 14.054, 13.423], [11.124, 2.147, 5.398], [8.611, 5.837, 5.604], [10.4, 1.426, 1.498], [12.292, 13.88, 8.513], [10.477, 5.966, 7.908], [3.927, 1.44, 6.68], [4.788, 12.085, 2.961], [8.081, 0.096, 7.444], [14.406, 4.464, 6.957], [0.27, 3.692, 14.163], [7.197, 11.489, 8.354], [13.308, 6.895, 1.097], [2.05, 2.996, 9.571], [12.503, 0.371, 12.684], [11.766, 9.952, 7.368], [7.037, 2.22, 4.041], [5.396, 11.373, 0.111], [11.956, 13.065, 0.946], [3.124, 11.036, 11.837], [11.264, 4.28, 13.189], [9.846, 11.646, 10.0], [5.945, 7.138, 14.693], [4.493, 14.466, 13.876], [14.728, 10.606, 9.391], [8.999, 10.138, 14.381], [2.299, 14.741, 4.188], [12.744, 2.943, 2.09], [1.137, 2.401, 3.674], [5.361, 9.489, 9.021], [1.952, 7.396, 9.154], [8.158, 14.374, 4.408], [14.617, 12.531, 5.938], [5.478, 3.47, 7.743], [0.381, 8.37, 5.429], [5.236, 12.377, 6.356], [3.231, 9.756, 14.459], [7.145, 2.787, 15.061], [9.646, 6.016, 0.891], [13.296, 14.078, 4.123], [3.099, 5.706, 12.705]]}}, "run_times": ["melt and quench on a learned NEP in LAMMPS, and an anneal on PET-MAD-S 1.6, 6 runs (100 atoms): 741 to 1,297 s each on 4 vCPUs (AMD EPYC, Intel Xeon).", "r²SCAN+rVV10 relaxation in VASP, 4 runs (100 atoms): 1,013 to 3,780 s each on 16 vCPUs (Intel Xeon).", "r²SCAN response to a field in VASP, with no result, 2 runs: 75 to 129 s each on 16 vCPUs (AMD EPYC, Intel Xeon).", "r²SCAN+rVV10 elastic constants in VASP, 4 runs (100 atoms): 908 to 3,933 s each on 16 vCPUs (AMD EPYC, Intel Xeon).", "HSE06 levels in VASP, 3 runs (100 atoms): 248 to 342 s each on 16 vCPUs (AMD EPYC, Intel Xeon).", "r²SCAN optical spectrum in VASP, 3 runs (100 atoms): 571 to 886 s each on 16 vCPUs (AMD EPYC, Intel Xeon).", "r²SCAN response to a field in VASP (100 atoms): 4,035 s on 16 vCPUs (AMD EPYC).", "r²SCAN+rVV10 force constants in VASP (100 atoms): 608 s on 16 vCPUs (Intel Xeon)."]}